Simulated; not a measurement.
{"formula": "Mo4Ni2C", "space_group": "Fd-3m", "property": "electron–phonon coupling and superconductivity", "method": {"name": "Harmonic phonons and their coupling to the electrons by linear response in r²SCAN, without spin–orbit coupling, and then the isotropic Eliashberg equations, with an assumed μ* of 0.13, the conventional value (arXiv:cond-mat/9604124), which we take at the phonons' root mean square energy", "program": "dft", "known_error": "In our tests on 39 superconductors it gave 0.3 to 5.5 times the measured transition temperature, and typically 1.3 times, on 20 its λ was typically 1.5 times the value inferred from experiment, and a few metals that hardly superconduct, or don't, got transitions of up to 12 K."}, "notes": ["The mesh of phonons stands for a supercell 11 Å wide. The electrons' smearing of 0.4 eV, with which the phonons were calculated, can hide a weak charge-density wave. For the sums over the Fermi surface, the phonons and their coupling were interpolated onto a much denser mesh.", "In our test, V and two compounds of Ni got three to five times their measured transitions, and other crystals that are rich in V, Cr or Ni may too.", "Our own script gets the gap at 0 K, which is Δ and not 2Δ, from the isotropic transition by Mitrović's fit, the coherence length from that gap, and the penetration depth from λ and the plasma energy, as means over directions for a crystal without defects."], "structure": {"origin_choice": 2, "cell": {"a": 11.235}, "sites": [["Mo", "16c", 0, 0, 0], ["Mo", "48f", 0.4353, 0.125, 0.125], ["Ni", "32e", 0.2073, 0.2073, 0.2073], ["C", "16d", 0.5, 0.5, 0.5]], "relaxed_in": "r²SCAN", "starting_structure": "a calculated one from the Materials Project"}, "values": {"electron_phonon_coupling_lambda": 0.6, "lambda_by_the_element_that_moves": {"Mo": 0.44, "Ni": 0.13, "C": 0.04}, "three_lowest_branches_share_of_lambda_percent": 4, "most_strongly_coupled_share_of_the_zone_that_gives_half_of_lambda_percent": 49, "superconducting_temperature_K": 3.6, "superconducting_temperature_at_other_mu_star_K": {"0.10": 5.3, "0.16": 2.3}, "superconducting_temperature_anisotropic_K": 3.8, "superconducting_temperature_by_mcmillans_formula_K": 3.9, "superconducting_temperature_by_allen_and_dynes_formula_K": 4.1, "superconducting_gap_meV": 0.56, "gap_spread_percent": 40, "london_penetration_depth_nm": 68, "coherence_length_nm": 76, "sommerfeld_coefficient_with_phonon_enhancement_mJ_per_K2_per_mol_of_formula_units": 16, "states_of_both_spins_at_fermi_level_per_eV_per_atom": 0.62, "plasma_energy_eV": 3.7, "root_mean_square_fermi_speed_1e6_m_per_s": 0.32, "coupling_weighted_logarithmic_mean_phonon_energy_meV": 20, "coupling_weighted_root_mean_square_phonon_energy_meV": 27, "lambda_times_mean_square_phonon_energy_meV2": 450, "phonon_energy_below_which_half_of_lambda_lies_meV": 18, "highest_phonon_energy_meV": 83}, "ground_state": {"method": "r²SCAN", "program": "dft", "energy_above_hull_meV_per_atom": 0, "magnetic_order": "none"}, "notes_on_the_results": {"notes": ["The anisotropic transition temperature is from equations that let the gap vary over the Fermi surface, and follow the density of states away from the Fermi level. At a quarter of that temperature, the middle 90% of the states at the Fermi level have gaps of 0.48 to 0.71 meV, a spread of 40% of their mean.", "With an eighth of the points on the mesh for the Fermi surface, λ comes out 3% lower, and the transition 0.4 K lower. The full mesh's density of states is within 3% of the converged one. The phonons' own mesh wasn't refined. At q = (0.5, 0.5, 0.5) in the reciprocal axes of the cell that is given, where a distortion would double the primitive cell, the phonons are merely interpolated, so an instability there could be missed."]}, "run_times": {"this_property": ["r²SCAN single point (28 atoms, 3×3×3 k-mesh): 12 s on 4 vCPUs (AMD EPYC).", "r²SCAN single point (28 atoms, 7×7×7 k-mesh): 14 s on 16 vCPUs (AMD EPYC).", "r²SCAN relaxation (28 atoms, 5×5×5 k-mesh, 2 steps): 9 s on 16 vCPUs (AMD EPYC).", "r²SCAN DFPT electron–phonon coupling with its ground state, Boltzmann resistivity and Eliashberg equations (28 atoms, 108 k-points, 4-point q-mesh, 2,048-point fine k- and q-mesh): 96 min on 60 vCPUs (Intel Xeon).", "Together these used 96 vCPU-hours."]}}